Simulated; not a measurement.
{"formula": "AgGaSe2", "space_group": "I-42d", "property": "an insulator's quasiparticle gap, as photoemission measures it", "method": {"name": "G₀W₀, starting from the crystal as relaxed in r²SCAN", "program": "dft", "settings": {"start": "PBE"}, "as_run": ["G₀W₀ from PBE, by the DFT code, on the structure that r²SCAN relaxed in the DFT code, with the screening's full dependence on frequency and without spin–orbit coupling or phonons."], "by_quantity": ["band gap, least direct gap: G₀W₀ from PBE"], "in_general": "One step of many-body perturbation theory corrects a starting functional's band edges for screened exchange and correlation. Excitons, phonons and spin–orbit coupling, which usually lower absorption edges, are left out. Started from r²SCAN it averaged 0.1 eV above 24 simple solids' measured gaps, and started from HSE06 0.3, scattering by 0.2. Those tests extrapolated the basis, where this calculation takes the DFT code's correction for it, and their errors needn't hold where compact d or f levels form a band edge. The DFT code calculates the quasiparticle levels. Our own scripts extrapolate them in k-points, apply the DFT code's correction for the incomplete basis, interpolate the corrections onto the crystal's denser bands, and for heavy atoms may estimate spin–orbit coupling from its effect in r²SCAN.", "caveats": ["One step of GW depends on its start. From PBE it usually leaves gaps too narrow, most with shallow filled d levels, or where it more than doubles PBE's gap."]}, "notes": ["G₀W₀ from PBE, by the DFT code, on the structure that r²SCAN relaxed in the DFT code, with the screening's full dependence on frequency and without spin–orbit coupling or phonons."], "caution": "Some of these results are doubtful; see the notes after them.", "structure": {"cell": {"a": 6.016, "c": 10.995}, "sites": [["Ag", "4a", 0, 0, 0], ["Ga", "4b", 0, 0, 0.5], ["Se", "8d", 0.2823, 0.25, 0.125]], "relaxed_in": "r²SCAN", "starting_structure": "a measured one from the Crystallography Open Database"}, "values": {"band_gap_by_G₀W₀_from_PBE_in_eV": 1.36, "least_direct_gap_by_G₀W₀_from_PBE_in_eV": 1.36, "excess_of_the_least_direct_gap_over_the_band_gap_by_G₀W₀_from_PBE_in_eV": 0}, "notes_on_the_results": {"notes": ["Band gap by G₀W₀: 1.36 eV, direct, at Γ.", "In PBE, G₀W₀'s two edge states lie 0.37 eV apart. With bare exact exchange in place of PBE's exchange and correlation they would lie 6.7 eV apart, so screening takes back 5.3 eV. The quasiparticles' weights Z are 0.72 at the top and 0.75 at the bottom.", "Convergence: 128 k-points, with the screening and the empty bands cut off at 100 eV, give an unconverged 1.08 eV between the final edge states. Extrapolating the mesh, from 64 and 128 points, changes that by +0.07 eV. The DFT code's own correction for the incomplete basis, taken from two further runs on that finer mesh, one without it and one with it and with the program's own choice of bands and screening cutoff, changes those states' separation by +0.22 eV. The numerical error is about ±0.26 eV, mostly from the basis. That error's share from the basis isn't measured for this crystal, but is taken as 40% of the correction, and at least 0.25 eV.", "The compact d levels of Ag converge very slowly with the basis in GW, so where they form a band edge, the gap rests on the DFT code's correction for that basis, and may be off by a few tenths of an eV. Spin–orbit coupling narrows r²SCAN's gap by 0.04 eV."], "on_the_method": {"caveats": ["The compact d levels of Ag converge very slowly with the basis in GW, so where they form a band edge, the gap rests on the DFT code's correction for that basis, and may be off by a few tenths of an eV.", "The numerical error is about ±0.26 eV, mostly from the basis. That error's share from the basis isn't measured for this crystal, but is taken as 40% of the correction, and at least 0.25 eV."], "uncertainty_of_the_calculation": {"band gap": "0.26 eV"}}}, "run_times": {"this_calculation": ["G₀W₀@PBE quasiparticle energies with their ground state (8 atoms, 32 k-points, 516 bands, 100 eV screening cutoff): 3.2 min on 4 vCPUs (AMD EPYC).", "G₀W₀@PBE quasiparticle energies with their ground state (8 atoms, 4×4×4 k-mesh, 516 bands, 100 eV screening cutoff): 6.2 min on 16 vCPUs (AMD EPYC).", "G₀W₀@PBE quasiparticle energies with their ground state (8 atoms, 128 k-points, 516 bands, 100 eV screening cutoff): 22 min on 60 vCPUs (AMD EPYC).", "r²SCAN single point with band energies, 3 runs (8 atoms, 5×5×5 k-mesh): from 7 s (bands at 9 k-points) to 19 s (bands at 10 k-points) on 4 vCPUs, summing to 41 s.", "G₀W₀@PBE quasiparticle energies without the basis correction, with their ground state (8 atoms, 128 k-points, 516 bands, 100 eV screening cutoff): 53 s on 16 vCPUs (Intel Xeon).", "G₀W₀@PBE quasiparticle energies with the basis correction, with their ground state (8 atoms, 128 k-points, 331 bands, 100 eV screening cutoff): 53 s on 16 vCPUs (Intel Xeon).", "r²SCAN+SOC single point with band energies (8 atoms, 75 k-points, with a search for the band edges over many further k-points): 2.8 min on 16 vCPUs (Intel Xeon).", "Together these used 25 vCPU-hours."]}}